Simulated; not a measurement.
{"formula": "Ta2FeCo3", "space_group": "R-3m", "property": "plasma frequency and Fermi velocity", "method": {"name": "r²SCAN", "program": "The DFT code and BoltzTraP2 26.3.1", "known_error": "In our tests on 28 metals, its plasma frequencies missed the measured ones by 13% in the median and were mostly too high, most of all in the magnets Fe and FeSn, at 1.7 and 2.6 times the measured."}, "notes": ["BoltzTraP2 interpolated the bands from 670 irreducible k-points. The sums over the Fermi surface are at 300 K, without spin–orbit coupling. The plasma frequency is Drude's, unscreened. All electrons are taken to have one mean free path λ, which isn't calculated. Correlations that make electrons heavier are left out.", "These are the figures of the magnetic order that is given, and can change much with that order.", "The remaining notes are on the crystal's structure and ground state.", "r²SCAN puts the magnetic metals Cr, Fe and Co too low in energy beside many of their compounds, so one that has been made can seem unstable, most of all where that element is among its competing phases.", "r²SCAN can give a metal moments that are too large, or that the real one lacks, and can choose the wrong order."], "values": {"plasma_frequency_eV": 3.11, "rms_fermi_velocity_1e5_m_per_s": 2.35, "resistivity_times_mean_free_path_1e-16_ohm_m2": 13.9, "lowest_plasma_frequency_eV": 3.06, "highest_plasma_frequency_eV": 3.2, "resistivity_times_mean_free_path_along_best_axis_1e-16_ohm_m2": 13.2, "resistivity_times_mean_free_path_along_worst_axis_1e-16_ohm_m2": 14.3, "spin_polarisation_of_current_percent": 38}, "structure": {"cell": {"a": 4.849, "c": 11.543}, "sites": [["Ta", "6c", 0, 0, 0.3742], ["Fe", "3a", 0, 0, 0], ["Co", "9d", 0.5, 0, 0.5]], "relaxed_in": "r²SCAN", "starting_structure": "a calculated one from the Alexandria database"}, "ground_state": {"method": "r²SCAN", "program": "dft", "energy_above_hull_meV_per_atom": 109, "magnetic_order": "ferromagnetic"}, "notes_on_the_results": {"notes": ["The plasma frequency is 3.06 eV in the ab plane and 3.20 along c, with a root mean square of 3.11.", "The resistivity times λ is 14.3 × 10⁻¹⁶ Ω m² in the ab plane and 13.2 along c, with a harmonic mean of 13.9.", "The mean plasma frequency is 2.58 eV for the majority spin and 1.73 eV for the minority spin, which add in squares. In these sums the two spins have 0.47 and 0.40 states per eV and atom, with root-mean-square velocities of 2.66 and 1.93 × 10⁵ m/s. With one relaxation time, the current's spin polarisation is 38%, in favour of the majority spin."]}, "run_times": {"this_property": ["r²SCAN single point with band energies, 5 runs (6 atoms, 1,400 k-points, spin-polarised): from 14 s (bands at 111 k-points) to 27 s (bands at 670 k-points) on 16 vCPUs (AMD EPYC), summing to 1.7 min.", "BoltzTraP2, band interpolation and Boltzmann transport, 3 runs (6 atoms, 13 bands): from 6 s (111 irreducible k-points) to 8 s (670 irreducible k-points) on 4 vCPUs (AMD EPYC), summing to 21 s.", "Together these used 29 vCPU-minutes."]}}